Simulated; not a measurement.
{"formula": "Sr2RuZnN", "space_group": "P4/mmm", "property": "relaxed structure and formation energy", "method": {"name": "r²SCAN", "program": "dft", "known_error": "On compounds other than oxides and halides in our tests, it missed measured formation enthalpies by 0.06 eV per atom and volumes by 1.6% on average. Its competing phases and elements may have used any of our builds. Put on one zero, their energies agreed within 0.13 meV per atom in nine of ten, but about one magnetic run in fifty ended in another state."}, "notes": ["A learned potential took the relaxation's first steps, and DFT finished it. No distortion of lower symmetry was looked for, except any that an order of spins or orbitals brings, so the crystal may be unstable against one.", "The hull is built from a list of measured and predicted phases of these elements, in the same method. Most of those were relaxed by a learned potential and then loosely by DFT, which in a few left the potential's cell as it was.", "In our tests the cohesive energies of 22 transition metals missed by 0.4 eV per atom on average, and a compound carries its elements' errors in proportion.", "The states at the Fermi level are averaged over about 0.1 eV.", "The formation energy is relative to fcc Sr (ferromagnetic in r²SCAN, unlike the real metal; the moments lower that metal by about 8 meV per Sr atom), hcp Ru, hcp Zn and N₂ molecules.", "Our list of phases has no other structure of this formula, so none was compared."], "values": {"formation_energy_eV_per_atom": -0.39, "energy_above_hull_meV_per_atom": 68, "cohesive_energy_eV_per_atom": 3.62, "band_gap_eV": 0.0, "states_at_fermi_level_per_eV_per_atom": 0.45, "unenhanced_sommerfeld_coefficient_mJ_per_K2_per_mol_of_atoms": 1.07, "density_g_per_cm3": 5.37, "volume_Å3_per_atom": 21.99, "magnetic_order": "none", "dimensions_of_bonding": 3, "is_polar": false, "nearest_neighbours_Å": {"Ru–N": 1.9, "Sr–N": 2.69, "Sr–Zn": 3.29}, "neighbours": {"Sr": "2 N at 2.69 Å (180° apart), 4 Ru at 3.29 Å and 4 Zn at 3.29 Å", "Ru": "2 N at 1.90 Å (180° apart) and 8 Sr at 3.29 Å", "Zn": "8 Sr at 3.29 Å [cube]", "N": "2 Ru at 1.90 Å (180° apart) and 4 Sr at 2.69 Å [NRu₂Sr₄ octahedron]"}, "shortest_distances_of_other_pairs_Å": {"Sr–Sr": 3.8, "Ru–Ru": 3.8, "Zn–Zn": 3.8, "Ru–Zn": 3.81}, "lowest_mixture_of_other_formulas": [{"formula": "Sr2N", "space_group": "R-3m", "share_of_atoms": 0.491, "formation_energy_eV_per_atom": -0.683, "structure_is_from": "the Materials Project"}, {"formula": "SrZn5", "space_group": "Pnma", "share_of_atoms": 0.218, "formation_energy_eV_per_atom": -0.26, "structure_is_from": "the Materials Project"}, {"formula": "Ru", "share_of_atoms": 0.2}, {"formula": "Sr2ZnN2", "space_group": "I4/mmm", "share_of_atoms": 0.091, "formation_energy_eV_per_atom": -0.725, "structure_is_from": "the Materials Project"}], "energy_above_that_mixture_meV_per_atom": 68}, "structure": {"cell": {"a": 5.382, "c": 3.797}, "sites": [["Sr", "2e", 0, 0.5, 0.5], ["Ru", "1a", 0, 0, 0], ["Zn", "1c", 0.5, 0.5, 0], ["N", "1b", 0, 0, 0.5]], "relaxed_in": "r²SCAN", "before_relaxation": {"source": "a calculated one from the Alexandria database", "space_group": "P4/mmm", "cell": {"a": 5.416, "c": 3.827}, "sites": [["Sr", "2e", 0, 0.5, 0.5], ["Ru", "1a", 0, 0, 0], ["Zn", "1c", 0.5, 0.5, 0], ["N", "1b", 0, 0, 0.5]]}}, "notes_on_the_results": {"notes": ["No lower state came from starting with parallel or opposed spins."]}, "run_times": {"relaxation_and_ground_state": ["The learned potential PET-MAD, first guess at the structure, which DFT may not use (5 atoms): 14 s on 4 vCPUs (AMD EPYC).", "r²SCAN single point, 12 runs: from 6 s (5 atoms, 300 k-points, light settings) to 31 s (10 atoms, 192 k-points, spin-polarised, light settings) on 4 vCPUs, summing to 2.8 min.", "r²SCAN relaxation, 2 runs (5 atoms, 4 steps): 11 s (350 k-points) and 31 s (784 k-points) on 4 vCPUs.", "r²SCAN single point with band energies (5 atoms, 384 k-points, bands at 184 k-points): 12 s on 4 vCPUs (AMD EPYC).", "Together these used 16 vCPU-minutes."]}}